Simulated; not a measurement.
{"formula": "SrCaS6", "space_group": "C2", "property": "Seebeck coefficient against doping and temperature", "of": {"carriers": "electrons"}, "method": {"name": "Boltzmann equation at a constant relaxation time, on HSE06's bands with spin–orbit coupling, as our own script fitted them to its levels and r²SCAN's", "program": "The DFT code and BoltzTraP2 26.3.1", "known_error": "In our only tests with gaps over 1 eV in r²SCAN, on three oxides and TiCoSb, whose gaps reach 2.2 eV, it fell short of all 14 measured coefficients, typically by a third."}, "notes": ["BoltzTraP2 interpolated the bands from 210 k-points that symmetry leaves distinct, and misses further points near the edges by about 1 meV.", "Each mass is that of one parabolic band with as many electrons and the same conductivity or Seebeck coefficient.", "The values without an axis are for grains of all orientations side by side. In so low a symmetry the axes are the conductivity's principal ones, which are found anew at each doping and temperature.", "While one sign of carrier conducts, the coefficient depends on how the relaxation time changes with energy, and not on its length. The second set of values has scattering in proportion to the density of states, which in doped crystals missed measurements by more, nearly always falling short, and sometimes had the wrong sign.", "Doping only moves the Fermi level in the static crystal's bands, which is crude at 10²¹ per cm³. Phonon drag and polarons are left out, and whether the crystal can be so doped or so heated isn't calculated.", "The remaining notes are on the crystal's structure and ground state.", "The gap in r²SCAN is typically 20 to 30% too narrow, by our tests."], "structure": {"cell": {"a": 7.881, "b": 7.075, "c": 6.838, "beta": 90.7}, "sites": [["Sr", "2a", 0, 0, 0], ["Ca", "2b", 0, 0.495, 0.5], ["S", "2a", 0, 0.456, 0], ["S", "2b", 0, 0.9697, 0.5], ["S", "4c", 0.1583, 0.6331, 0.8441], ["S", "4c", 0.1751, 0.1493, 0.6342]], "relaxed_in": "r²SCAN", "starting_structure": "a calculated one from the Open Quantum Materials Database"}, "values": {"net_doping_per_cm3": [1e+18, 1e+19, 1e+20, 1e+21], "seebeck_coefficient_microvolt_per_K": {"300 K": [-487, -294, -139, -70], "600 K": [-636, -439, -258, -127], "900 K": [-722, -525, -332, -166]}, "seebeck_coefficient_with_scattering_by_density_of_states_microvolt_per_K": {"300 K": [-411, -218, -54, -17], "600 K": [-520, -323, -139, -32], "900 K": [-599, -401, -210, -65]}, "seebeck_coefficient_by_axis_microvolt_per_K": {"best conducting": {"300 K": [-483, -289, -128, -76], "600 K": [-618, -422, -240, -135], "900 K": [-704, -506, -314, -173]}, "second": {"300 K": [-503, -311, -166, -62], "600 K": [-668, -472, -287, -115], "900 K": [-744, -546, -351, -152]}, "third": {"300 K": [-474, -280, -118, -73], "600 K": [-617, -421, -243, -143], "900 K": [-724, -527, -337, -186]}}, "conductivity_over_relaxation_time_1e18_per_ohm_m_s": {"300 K": [0.031, 0.3, 2.6, 18], "600 K": [0.023, 0.23, 2.1, 16], "900 K": [0.018, 0.18, 1.7, 14]}, "conductivity_over_relaxation_time_by_axis_1e18_per_ohm_m_s": {"best conducting": {"300 K": [0.051, 0.5, 4.2, 24], "600 K": [0.034, 0.34, 3.1, 22], "900 K": [0.024, 0.24, 2.3, 19]}, "second": {"300 K": [0.026, 0.25, 2.4, 23], "600 K": [0.024, 0.24, 2.3, 21], "900 K": [0.021, 0.21, 2.1, 18]}, "third": {"300 K": [0.016, 0.15, 1.2, 5.9], "600 K": [0.01, 0.098, 0.88, 6.1], "900 K": [0.0074, 0.074, 0.71, 5.9]}}, "fermi_level_above_the_conduction_band_bottom_eV": {"300 K": [-0.08, -0.02, 0.07, 0.21], "600 K": [-0.24, -0.12, 0.01, 0.19], "900 K": [-0.43, -0.25, -0.07, 0.15]}, "conductivity_mass_in_electron_masses": {"300 K": [0.92, 0.93, 1.1, 1.6], "600 K": [1.2, 1.3, 1.3, 1.7], "900 K": [1.6, 1.6, 1.7, 2.0]}, "seebeck_mass_in_electron_masses": {"300 K": [0.95, 0.97, 1.2, 2.4], "600 K": [1.5, 1.5, 1.7, 2.4], "900 K": [2.0, 2.0, 2.0, 2.4]}, "highest_power_factor_over_relaxation_time_1e10_W_per_m_K2_s": {"300 K": 8.5, "600 K": 26, "900 K": 39}, "doping_at_that_power_factor_per_cm3": {"300 K": 1e+21, "600 K": 1e+21, "900 K": 1e+21}, "seebeck_coefficient_at_that_power_factor_microvolt_per_K": {"300 K": -70, "600 K": -127, "900 K": -166}, "with_a_coefficient_of_at_least_100_microvolt_per_K": {"highest_power_factor_over_relaxation_time_1e10_W_per_m_K2_s": {"300 K": 7.2}, "doping_at_that_power_factor_per_cm3": {"300 K": 3e+20}, "seebeck_coefficient_at_that_power_factor_microvolt_per_K": {"300 K": -101}}, "gap_of_these_bands_eV": 2.04}, "ground_state": {"method": "r²SCAN", "program": "dft", "energy_above_hull_meV_per_atom": 66, "magnetic_order": "none"}, "notes_on_the_results": {"notes": ["The bands are r²SCAN's, corrected by a fit to HSE06's own levels at 53 k-points. Near the edges the fit misses a point that is left out of it by about 3 meV, on average.", "The bands have a gap of 2.04 eV, against a gap of 1.29 eV in r²SCAN with spin–orbit coupling.", "Within 0.3 eV of their bottom, the conduction bands have minima at the zone-boundary point k = (1, 0, 0) (one valley), at the zone-boundary point k = (1, 0, 0) (one valley, 0.12 eV higher) and at Γ (one valley, 0.29 eV higher). Here k is in the reciprocal axes of the conventional cell. Valleys with a barrier of under 15 meV between them count as one.", "The highest power factor is sought among the dopings of 10¹⁷ to 10²¹ per cm³ that give the coefficient the carriers' own sign, and leave the Fermi level within 0.5 eV of the gap. At 300, 600 and 900 K it is still rising at one of those limits. At 300 K its coefficient is under 100 μV/K in size, so the carriers' own conduction of heat would leave a poor thermoelectric."]}, "run_times": {"this_property": ["r²SCAN+SOC single point with band energies, 5 runs (8 atoms, 60 k-points): from 6 s (bands at 13 k-points) to 28 s (bands at 146 k-points) on 16 vCPUs, summing to 62 s.", "Gaussian-process model of a hybrid's correction to the bands, 3 runs: 2 s each on 4 vCPUs (AMD EPYC), summing to 6 s.", "HSE06+SOC single point with band energies, 2 runs (8 atoms, 45 k-points, light settings): 53 s (bands at 21 k-points) and 1.8 min (bands at 17 k-points) on 16 vCPUs.", "BoltzTraP2, band interpolation and Boltzmann transport (8 atoms, 10 bands, 210 irreducible k-points): 7 s on 4 vCPUs (AMD EPYC).", "BoltzTraP2, band interpolation and search for valleys (8 atoms, 10 bands, 210 irreducible k-points): 3 s on 4 vCPUs (AMD EPYC).", "Together these used 60 vCPU-minutes."]}}